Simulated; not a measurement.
{"formula": "PS2F", "space_group": "Pnna", "property": "Bader charges", "method": {"name": "r²SCAN+rVV10, with Bader's analysis of the density", "program": "our DFT code", "known_error": "In our tests on over 100 crystals, our DFT code's and VASP's mean charges of an element differed by 0.01 e in the median, and by about 0.3 e at most, in perchlorates, where our DFT code's match a calculation with all the electrons."}, "notes": ["A Bader charge is not an oxidation state: in a salt it's usually smaller, and in an alloy it also counts how the atoms share the space.", "Our own script averages the atoms' charges, and gives any maximum of the density on a bond between two like atoms of a non-metal or metalloid to those atoms.", "The remaining notes are on the crystal's structure and ground state.", "The gap in r²SCAN+rVV10 is typically 20 to 30% too narrow, by our tests."], "values": {"mean_charges_e": {"P": 1.98, "S": -0.58, "F": -0.82}, "mean_basin_volumes_Å3": {"P": 8.3, "S": 28.5, "F": 15.7}}, "structure": {"cell": {"a": 5.874, "b": 6.313, "c": 9.114}, "sites": [["P", "4c", 0.25, 0, 0.0492], ["S", "8e", 0.0529, 0.2242, 0.9507], ["F", "4c", 0.25, 0, 0.2233]], "relaxed_in": "r²SCAN+rVV10", "starting_structure": "a calculated one from the Alexandria database"}, "ground_state": {"method": "r²SCAN+rVV10", "program": "our DFT code", "energy_above_hull_meV_per_atom": 112, "magnetic_order": "none"}, "notes_on_the_results": {"notes": ["The basins leave out 4% of the cell, where the density is under 0.001 electrons per bohr³.", "The remaining notes are on the crystal's structure and ground state.", "The crystal's relaxation began in space group P2_1/c with 16 atoms in the primitive cell, and ended within 0.03 Å of the higher symmetry of space group Pnna."]}, "run_times": {"this_property": ["Our DFT code, r²SCAN+rVV10 single point with Bader charges (16 atoms, 120 k-points): 14 s on 16 vCPUs (AMD EPYC)."]}}